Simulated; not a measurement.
{"formula": "BaGdCuSe2S", "space_group": "Cmcm", "property": "orbital make-up of the electronic states", "method": {"name": "r²SCAN+rVV10, with Löwdin's projections of the states", "program": "our DFT code", "known_error": "In our tests on 61 crystals, our DFT code and VASP agreed within 0.05 eV on a centre and 1 point on a share nine times in ten, but another choice of orbitals often changes a share by 10 to 60% of itself, and typically moves a centre by 0.1 eV, or by 0.3 for an early metal's d and 0.7 for a metal's p."}, "notes": ["Our DFT code projects the states on free atoms' orbitals, made orthogonal by Löwdin's method, and our own script averages over energy, so counts and shares are approximate.", "A shell's centre is the mean energy of the middle 80% of its filled states, over all its element's atoms, and its marks are the means around their 10% and 90% points. Its count includes its share of the bonds, so a formally empty shell has one too.", "r²SCAN puts Gd's filled 4f states about 3 eV too high, and its empty ones too low.", "Energies are from the valence-band top, and states are counted down to −12 eV, or −17 for Ba 5p, Gd 5d, Se 4p and S 3p. A shell may have gaps between its marks, so its centre is a mean and needn't be a level. Weight in a distant band can pull a mark far out, and the centre too.", "The shares of the highest filled and the lowest empty state are means over any states that are degenerate with them. Those within 0.3 eV can differ, since a flatter band nearby can outweigh that state.", "The rest of the states lies in shells that aren't named, such as most elements' outer s, or in no orbital, as between the atoms. Most metals' empty p shells aren't projected on, so their neighbours' counts and shares take in part of that weight.", "The empty d shell of Ba is projected on for the shares, and not for the counts.", "The d shells of Ba and Gd are wide enough to take in part of the neighbours' states, so their weight in the filled states can be too high.", "These states are calculated without spin–orbit coupling, which would split Ba 5p, Gd 4f and Se 4p.", "The remaining notes are on the crystal's structure and ground state.", "The gap in r²SCAN+rVV10 is typically 20 to 30% too narrow, by our tests.", "r²SCAN+rVV10 can choose the wrong magnetic order, or give one to a crystal that really has none."], "structure": {"cell": {"a": 4.114, "b": 13.791, "c": 10.41}, "sites": [["Ba", "4c", 0, 0.2643, 0.25], ["Gd", "4a", 0, 0, 0], ["Cu", "4c", 0, 0.53, 0.25], ["Se", "8f", 0, 0.3616, 0.5627], ["S", "4c", 0, 0.9385, 0.25]], "relaxed_in": "r²SCAN+rVV10", "starting_structure": "a calculated one from the Open Quantum Materials Database"}, "values": {"filled_shells": {"Ba 5p": {"electrons_per_atom": 6.0, "centre_eV": -12.88, "lower_mark_eV": -13.7, "upper_mark_eV": -12.0}, "Gd 5d": {"electrons_per_atom": 2.0, "centre_eV": null, "lower_mark_eV": null, "upper_mark_eV": -1.1}, "Gd 4f": {"electrons_per_atom": 7.1, "centre_eV": -4.73, "lower_mark_eV": -4.8, "upper_mark_eV": -4.6}, "Cu 3d": {"electrons_per_atom": 9.8, "centre_eV": -1.79, "lower_mark_eV": -3.2, "upper_mark_eV": -0.6}, "Se 4p": {"electrons_per_atom": 5.0, "centre_eV": -2.38, "lower_mark_eV": -3.9, "upper_mark_eV": -0.8}, "S 3p": {"electrons_per_atom": 5.0, "centre_eV": -3.29, "lower_mark_eV": -4.7, "upper_mark_eV": -0.8}}, "shares_within_0.3_eV_of_the_valence_band_top_percent": {"Cu 3d": 38, "Se 4p": 35, "S 3p": 20, "Gd 4f": 2, "Gd 5d": 2, "Ba 5d": 1, "the rest": 2}, "shares_within_0.3_eV_of_the_conduction_band_bottom_percent": {"Gd 5d": 44, "Ba 5d": 36, "Cu 3d": 5, "Se 4p": 4, "S 3p": 3, "Gd 4f": 2, "the rest": 6}, "shares_of_the_highest_filled_state_percent": {"Se 4p": 36, "Cu 3d": 36, "S 3p": 24, "Gd 4f": 3, "the rest": 1}, "shares_of_the_lowest_empty_state_percent": {"Gd 5d": 44, "Ba 5d": 37, "Cu 3d": 7, "S 3p": 3, "Se 4p": 3, "the rest": 6}}, "ground_state": {"method": "r²SCAN+rVV10", "program": "our DFT code", "energy_above_hull_meV_per_atom": 0, "magnetic_order": "antiferromagnetic"}, "notes_on_the_results": {"notes": ["Part of Gd 5d lies far down, among the s bands, which pull its lower mark down to −12.2 eV, and can pull its centre too, which comes out at −3.74 eV, so neither is given as a value.", "The highest energy at which Ba 5p holds most of the states is −12.61 eV, with no empty range between that and the next filled states."]}, "run_times": {"this_property": ["Our DFT code, r²SCAN+rVV10 single point with density of states, 2 runs (24 atoms, 48 k-points, 336-point k-mesh for the density of states, spin-polarised): 4.4 to 6.5 min each on 16 vCPUs (Intel Xeon).", "Of these, the runs added for the analysis of the shells (methods run: r²SCAN+rVV10) used 71 vCPU-minutes.", "Of these, the runs added for the analysis of the band edges (methods run: r²SCAN+rVV10) used 1.7 vCPU-hours.", "A calculation may also rest on runs that weren't added for it."]}}